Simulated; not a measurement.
{"formula": "Pd3PtB", "space_group": "Imma", "property": "electric field gradients and quadrupole couplings", "method": {"name": "r²SCAN", "program": "our DFT code", "known_error": "These runs use's own PAW data, which differ from the ground state's."}, "notes": ["The gradients are for atoms at rest. Vzz is the tensor's principal value of largest size. A coupling is the size of eQVzz/h, for the isotope's tabulated quadrupole moment Q (Stone, IAEA, INDC(NDS)-0833, 2021). A site's number counts its element's sites in the structure's order.", "Spin–orbit coupling is left out, which can move the gradients at and beside Pt. In our tests it moved some heavy elements' by next to nothing, and Bi's in Bi₂Se₃ by over half.", "We haven't compared a gradient at Pt with measurement, so the known error doesn't cover it."], "caution": "Some of these results are doubtful; see the notes after them.", "structure": {"cell": {"a": 6.069, "b": 7.958, "c": 5.702}, "sites": [["Pd", "4e", 0, 0.25, 0.5096], ["Pd", "8g", 0.25, 0.5098, 0.25], ["Pt", "4e", 0, 0.25, 1.0013], ["B", "4c", 0.25, 0.25, 0.25]], "relaxed_in": "r²SCAN", "starting_structure": "a calculated one from the Alexandria database"}, "values": {"sites": {"Pd1": {"Vzz_1e21_V_per_m2": -2.66, "asymmetry": 0.65, "isotope": "105Pd", "quadrupole_coupling_size_MHz": 42.4, "highest_NQR_line_MHz": 11.9}, "Pd2": {"Vzz_1e21_V_per_m2": 5.35, "asymmetry": 0.14, "isotope": "105Pd", "quadrupole_coupling_size_MHz": 85.4, "highest_NQR_line_MHz": 25.5}, "Pt": {"Vzz_1e21_V_per_m2": 2.89, "asymmetry": 0.13, "Vzz_axis": "along a"}, "B": {"Vzz_1e21_V_per_m2": 0.45, "asymmetry": 0.8, "isotope": "11B", "quadrupole_coupling_size_MHz": 0.437, "highest_NQR_line_MHz": 0.241}}}, "ground_state": {"method": "r²SCAN", "program": "our DFT code", "energy_above_hull_meV_per_atom": 0, "magnetic_order": "none"}, "notes_on_the_results": {"notes": ["By Löwdin's projections in our DFT code, Pt's d orbitals hold 8.92 electrons, and dxy + dx²−y² − (dxz + dyz)/2 − dz² is +0.13, with z along the axis of Vzz. These counts move charge from anions to cations, so they compare only between sites with like neighbours, and to about 0.03 electron. A positive imbalance makes Vzz more positive, but uneven p orbitals, which aren't counted, often outweigh it.", "The gradient at Pd1, Pd2 and Pt is what is left of large parts that cancel. In our repeats of gradients over 0.3 × 10²¹ V/m² that passed our other checks, our DFT code's and VASP's sizes differed by over a quarter at 3 of 36 sites of Pd.", "At Pd1, Pd2 and B, a coarser mesh of k-points may change the gradient by up to a quarter, or by 0.04 × 10²¹ V/m² where it is small.", "Where the asymmetry is near 1, Vzz's sign and axis say little."]}, "run_times": {"this_property": ["Our DFT code, r²SCAN single point with electric field gradients (10 atoms, 3,072 k-points): 3.2 min on 4 vCPUs (Intel Xeon).", "Our DFT code, r²SCAN single point with electric field gradients on a coarser k-mesh as a check (10 atoms, 11×11×11 k-mesh): 83 s on 4 vCPUs (Intel Xeon).", "Our DFT code, r²SCAN single point (10 atoms, 640 k-points): 35 s on 4 vCPUs (AMD EPYC).", "Together these used 21 vCPU-minutes."]}}